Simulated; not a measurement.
{"formula": "ScHfFeCu", "space_group": "P4mm", "property": "electric field gradients and quadrupole couplings", "method": {"name": "r²SCAN", "program": "dft", "known_error": "In our tests on 74 crystals, none a known magnet or with a U, 83 quadrupole couplings lay typically 10% from the measured ones, but small ones can be far off, and in four salts with nearly degenerate d orbitals Fe's Mössbauer splittings were mostly 1.6 to 3 times too large."}, "notes": ["The gradients are for atoms at rest. Vzz is the tensor's principal value of largest size. A coupling is the size of eQVzz/h, for the isotope's tabulated quadrupole moment Q (Stone, IAEA, INDC(NDS)-0833, 2021).", "Spin–orbit coupling is left out, which can move the gradients at and beside Hf. In our tests it moved some heavy elements' by next to nothing, and Bi's in Bi₂Se₃ by over half.", "The gradients are those of the magnetic state, whose order, uneven filling of the orbitals or slight distortion can give a site a gradient or an asymmetry that the structure's symmetry forbids. Where it makes a site's atoms differ, the largest is given. An NQR line leaves out the hyperfine field of that order, which would split it.", "The remaining notes are on the crystal's structure and ground state.", "r²SCAN puts the magnetic metals Cr, Fe and Co too low in energy beside many of their compounds, so one that has been made can seem unstable, most of all where that element is among its competing phases.", "r²SCAN can give a metal moments that are too large, or that the real one lacks, and can choose the wrong order."], "caution": "Some of these results are doubtful; see the notes after them.", "structure": {"cell": {"a": 3.201, "c": 6.388}, "sites": [["Sc", "1a", 0, 0, 0], ["Hf", "1a", 0, 0, 0.4751], ["Fe", "1b", 0.5, 0.5, 0.2556], ["Cu", "1b", 0.5, 0.5, 0.7323]], "relaxed_in": "r²SCAN", "starting_structure": "a calculated one from the Alexandria database"}, "values": {"sites": {"Sc": {"Vzz_1e21_V_per_m2": -0.73, "asymmetry": 0.0, "isotope": "45Sc", "quadrupole_coupling_size_MHz": 3.86, "highest_NQR_line_MHz": 0.828}, "Hf": {"Vzz_1e21_V_per_m2": 8.96, "asymmetry": 0.0, "isotope": "177Hf", "quadrupole_coupling_size_MHz": 730, "highest_NQR_line_MHz": 156}, "Fe": {"Vzz_1e21_V_per_m2": 1.85, "asymmetry": 0.0}, "Cu": {"Vzz_1e21_V_per_m2": -2.1, "asymmetry": 0.0, "Vzz_axis": "along c (towards a neighbouring Fe)", "isotope": "63Cu", "quadrupole_coupling_size_MHz": 11.1, "highest_NQR_line_MHz": 5.57}}}, "ground_state": {"method": "r²SCAN", "program": "dft", "energy_above_hull_meV_per_atom": 103, "magnetic_order": "ferromagnetic"}, "notes_on_the_results": {"notes": ["By Löwdin's projections, Cu's d orbitals hold 9.66 electrons, and dxy + dx²−y² − (dxz + dyz)/2 − dz² is 0.00, with z along the axis of Vzz. These counts move charge from anions to cations, so they compare only between sites with like neighbours, and to about 0.03 electron. A positive imbalance makes Vzz more positive, but uneven p orbitals, which aren't counted, often outweigh it.", "At Sc, Hf and Fe, a coarser mesh of k-points may change the gradient by up to a quarter, or by 0.04 × 10²¹ V/m² where it is small."]}, "run_times": {"this_property": ["r²SCAN single point with electric field gradients, 2 runs (4 atoms, spin-polarised): 97 s (5,832 k-points) and 1.9 min (15,000 k-points) on 16 vCPUs (AMD EPYC).", "r²SCAN single point (4 atoms, 3,600 k-points, spin-polarised): 2.6 min on 4 vCPUs (AMD EPYC).", "Together these used 67 vCPU-minutes."]}}